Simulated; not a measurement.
{"formula": "Ca2ZrO4", "space_group": "Pbam", "property": "point defect", "of": {"defect": "O vacancy", "site": ["O", "4g", 0.2293, 0.0439, 0]}, "method": {"name": "DD-RSH-CAM supercell at one k-point, with the atoms held where r²SCAN left them after a search in PBEsol, and corrected for its size", "program": "VASP 6.6.1, with our DFT code for the band gap and the permittivities, and pydefect 0.10.1 for the correction", "known_error": "Seven anion vacancies' levels were 0.2 eV from measured ones on average."}, "notes": ["VASP then ran DD-RSH-CAM on three of the defect's structures and on the perfect cell, with the atoms held. Those are the states that were stable in r²SCAN or might become so, and the hybrid hasn't tested any other charge. The valence-band top is the perfect cell's highest level, moved by r²SCAN's step from its k-point to the true top, and the gap of 6.9 eV is DD-RSH-CAM's by our DFT code. DD-RSH-CAM's share of exact exchange falls from 100% at short range to 26% at long range, which is the inverse of the crystal's electronic permittivity, and is half way between at 0.3 Å. Where a band edge is made of d levels whose shell isn't full, DD-RSH-CAM's gap can be far too wide: by 1 to 3 eV in the monoxides from MnO to NiO (Liu et al., 2020, J. Phys.: Condens. Matter 32, 015502). In our tests it is 0.7 eV too wide in TiO₂, whose shell is empty, and in LiCoO₂, whose cobalt has no moment, it is 6.5 eV where HSE06 gives 4.2.", "The remaining notes are on the crystal's structure and ground state.", "The gap in r²SCAN is typically 20 to 30% too narrow, by our tests."], "caution": "Some of these results are doubtful; see the notes after them.", "structure": {"cell": {"a": 5.716, "b": 9.854, "c": 3.289}, "sites": [["Ca", "4g", 0.0667, 0.3197, 0], ["Zr", "2b", 0, 0, 0.5], ["O", "4g", 0.2293, 0.0439, 0], ["O", "4h", 0.1389, 0.8055, 0.5]], "relaxed_in": "r²SCAN", "starting_structure": "a calculated one from the Open Quantum Materials Database"}, "values": {"host_band_gap_eV": 6.95, "stable_charges": [2, 1, 0], "further_charges_may_be_stable": true, "transition_levels": [{"charges": "+2/+1", "above_valence_band_eV": 4.21, "below_conduction_band_eV": 2.74}, {"charges": "+1/0", "above_valence_band_eV": 5.13, "below_conduction_band_eV": 1.82}]}, "ground_state": {"method": "r²SCAN", "program": "our DFT code", "energy_above_hull_meV_per_atom": 0, "magnetic_order": "none"}, "notes_on_the_results": {"notes": ["Charges from +2 to 0 were calculated, in a supercell of 84 atoms whose images lie 11.4 Å apart. There, at one mean-value k-point, away from Γ, VASP relaxed seven defect structures with PBEsol, and then, with r²SCAN, the best at each charge that the defect held. A relaxation stops, often at its first step in the second functional, once it is predicted to gain under 4 meV more in the first or 8 meV in the second, and that gain is counted. One that runs out of steps may have up to 50 meV left. The size correction (after Kumagai and Oba) uses a static permittivity of 13 to 25 by axis. Of two sites it is on the one that is lowest at a charge of +2, by 0.20 eV in PBEsol. Its other charges were started only there, and on another site its levels may differ.", "As the Fermi level rises through the gap, the defect's charge goes from +2 to +1, then 0. (+2/+1) lies 4.21 eV above the valence-band top and 2.74 eV below the conduction-band bottom. (+1/0) lies 5.13 eV above the valence-band top and 1.82 eV below the conduction-band bottom. No negative state was found to be stable in the gap.", "Counting from the valence-band top, the study from r²SCAN's energies, in HSE06's gap of 5.5 eV, has (+2/+1) at 3.19 eV; (+1/0) at 4.14 eV. That puts (+2/+1) 2.28 eV and (+1/0) 1.33 eV below HSE06's conduction-band bottom.", "At a charge of +2, its 2 nearest Zr (at first 2.15 Å away) move about 0.3 Å outwards, and its 2 nearest Ca (at first 2.35 to 2.50 Å away) move about 0.2 Å outwards. At a charge of +1, with one unpaired electron and 49% of the atoms' spin on two Zr and one Ca, its 2 nearest Zr (at first 2.15 Å away) move about 0.15 Å outwards, and its 2 nearest Ca (at first 2.35 to 2.50 Å away) move about 0.1 Å outwards. At a charge of 0, its 2 nearest Zr (at first 2.15 Å away) move about 0.05 Å outwards, and its 2 nearest Ca (at first 2.35 to 2.50 Å away) move by under 0.05 Å on average.", "No run was made at a negative charge, since the search stops where PBEsol shows no level of the defect's own for more electrons, so such a state isn't ruled out.", "The remaining notes are on the crystal's structure and ground state.", "Learned potentials relaxed some other structures of this formula and put them higher, and DFT didn't calculate them, so one may still be lower."]}, "run_times": {"this_property": ["Our DFT code, r²SCAN DFPT permittivity and Born charges with their ground state (14 atoms, 60 k-points, further k-points of its own for the field's response): 9 s on 16 vCPUs (AMD EPYC).", "Our DFT code, RPA@r²SCAN dielectric matrix at one q-point with its ground state (14 atoms, 4 k-points, 773 empty bands, 150 eV screening cutoff): 17 s on 16 vCPUs (AMD EPYC).", "Our DFT code, DD-RSH-CAM single point (14 atoms, 30 k-points): 32 s on 16 vCPUs (AMD EPYC).", "Our DFT code, DD-RSH-CAM's screened stand-in single point with band energies (14 atoms, 30 k-points, bands at 1 k-point): 46 s on 16 vCPUs (AMD EPYC).", "Our DFT code, r²SCAN single point (14 atoms, 60 k-points): 12 s on 4 vCPUs (Intel Xeon Platinum 8259CL).", "Our DFT code, HSE06 single point with band energies (14 atoms, 30 k-points, bands at 1 k-point): 30 s on 16 vCPUs (AMD EPYC).", "Our DFT code, r²SCAN single point with band energies (14 atoms, 135 k-points, bands at 4 k-points): 13 s on 4 vCPUs (Intel Xeon 6975P-C).", "Our DFT code, r²SCAN DFPT Γ-point phonons, permittivity and Born charges with their ground state (14 atoms, 60 k-points, further k-points of its own for the field's response): 68 s on 4 vCPUs (Intel Xeon 6975P-C).", "pydefect, finite-size charge corrections, 9 runs: 2 to 3 s each on 4 vCPUs, summing to 20 s.", "Its runs, timed or not, include those on the perfect crystal, and the semilocal search for the defect's structures."]}}